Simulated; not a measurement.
{"formula": "K4NpO5", "space_group": "P-1", "property": "band gap", "method": {"name": "HSE06, without phonons or spin–orbit coupling", "program": "dft", "known_error": "We have no test on such magnets, and in our tests on four magnetic dioxides of actinides HSE06 missed the measured gap by 0.3 eV on average."}, "notes": ["HSE06's band edges were sought on its k-mesh, at points where the ground state's bands lie at or near their edges, and where its own levels pointed to a narrower gap. So a place that symmetry doesn't fix is usually taken from those bands, and is only rough.", "Spin–orbit coupling, which is left out, splits a partly filled f shell, and may change this gap markedly.", "Coordinates of k are in the reciprocal axes of the conventional cell.", "The remaining notes are on the crystal's structure and ground state.", "A partly filled 5f shell has several states in r²SCAN, and a calculation can end in one that is up to 0.1 eV per atom above the lowest, with another gap and another ranking of the magnetic orders.", "The ground state's moments on neptunium are the spins alone, without the orbital moments that spin–orbit coupling brings. The real moments on neptunium, and their order, may be quite different, or they may vanish.", "r²SCAN puts the filled 5f levels of neptunium too high and the empty ones too low, so the real gap may be much wider than r²SCAN's, as it was by 1.5 to 2 eV in our tests of three dioxides.", "r²SCAN can choose the wrong magnetic order, or give one to a crystal that really has none."], "caution": "The crystal's structure or ground state is in some doubt; see the notes after the results.", "structure": {"cell": {"a": 6.421, "b": 6.459, "c": 9.672, "alpha": 108.92, "beta": 101.43, "gamma": 102.31}, "sites": [["K", "1a", 0, 0, 0], ["K", "1f", 0.5, 0, 0.5], ["K", "2i", -0.0023, 0.6106, 0.1998], ["K", "2i", 0.0193, 0.8021, 0.5964], ["K", "2i", 0.4995, 0.8013, 0.097], ["Np", "2i", 0.4942, 0.4054, 0.3049], ["O", "2i", 0.2903, 0.4071, 0.1111], ["O", "2i", 0.2941, 0.0954, 0.2658], ["O", "2i", 0.3031, 0.2862, 0.657], ["O", "2i", 0.305, 0.7441, 0.8075], ["O", "2i", 0.3167, 0.5695, 0.4636]], "relaxed_in": "r²SCAN", "starting_structure": "a guess, made by putting other elements into another crystal's structure, and relaxing or resizing it with learned potentials"}, "values": {"band_gap_eV": 3.99, "gap_type": "indirect, but nearly direct", "valence_top_at": "near k = (0.25, 0, 0.25)", "conduction_bottom_at": "zone-boundary point k = (0.5, 0, −0.5)", "least_direct_gap_eV": 4.0, "least_direct_gap_at": "zone-boundary point k = (0.5, 0, 0)", "band_gap_with_spin_orbit_eV": null}, "ground_state": {"method": "r²SCAN", "program": "dft", "energy_above_hull_meV_per_atom": 0, "band_gap_eV": 1.98, "band_gap_with_spin_orbit_eV": 1.72, "magnetic_order": "antiferromagnetic"}, "notes_on_the_results": {"notes": ["HSE06 with spin–orbit coupling isn't set up here for magnets. The change that the coupling makes in r²SCAN would leave a gap of 3.73 eV, but what it does to this partly filled shell there needn't hold in HSE06.", "The remaining notes are on the crystal's structure and ground state.", "Learned potentials relaxed some other structures of this formula and put them higher, and DFT didn't calculate them, so one may still be lower."]}, "run_times": {"this_property": ["HSE06 single point with band energies, 2 runs (20 atoms, 24 k-points, bands at 4 k-points, spin-polarised): 7.4 to 12 min each on 16 vCPUs (Intel Xeon).", "PBEsol+U single point, 2 runs (20 atoms, 12 k-points, spin-polarised): 43 to 44 s each on 4 vCPUs (Intel Xeon).", "PBEsol+U search for the lowest filling of the orbitals (20 atoms, 12 k-points, spin-polarised, light settings): 34 s on 4 vCPUs (Intel Xeon).", "Together these used 5.4 vCPU-hours."]}}